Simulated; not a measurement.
{"film": "amorphous In–Ga–Zn oxide (In:Ga:Zn = 5:1:6)", "defect": "one added H", "method": "Plane-wave PAW DFT in VASP 6.6.1, with the potentials In_d, Ga_d_GW, Zn, O and H, at 450 eV, in a periodic amorphous cell of about 72 metal atoms, made self-consistent at the one k-point (¼, ¼, ¼). Each run begins with a rough one in PBEsol, which in a charged cell gives a BRMIX warning, as it starts from neutral atoms. Every run is a single point at a structure that r²SCAN relaxed in our DFT code, in a cell that a learned potential had quenched. A defect's structure is a minimum from a search about one site. It needn't be the lowest there, nor its charge the stable one. The cell has one defect for about 100 O, and a uniform background cancels any charge. Its O are matched to the perfect film's by the least movement, which also names any vacant site, and a distance from the defect is from the nearest of that site and its H. r²SCAN and LAK are meta-GGAs, and HSE06 is a screened hybrid. A shift is a core electron's binding energy, as XPS sees it, less its element's mean in the perfect cell. An initial-state shift has no hole, and is that of the depth of r²SCAN's 1s level, for the metals too. A shift with the hole comes from the cost in total energy of taking an electron from one atom's O 1s, In 3d, Ga 2p or Zn 2p shell and out of the cell, while the valence electrons relax, without spin, and the atoms and the other core electrons are held. That cost less the 1s level's depth is set against its mean over eight O, or two atoms of that metal, drawn at random from the perfect cell, and the difference is added to the initial-state shift. A defect's cell is aligned with the perfect one on the levels of the half of the atoms that lie furthest from the defect. The atoms described are any hydroxyl's O, the nearest metal to any H on metal and, where electrons are trapped, the nearby metal or pair of metals whose spheres gain most s electrons in r²SCAN. Beside an H, those must also match the metals that hold the electrons in our DFT code. If that leaves no O or no metal, the most changed one is added, which is that within 4 Å whose 1s level the defect moves most, up or down. In, Ga and Zn count as bonded to O within 2.65, 2.35 and 2.5 Å, and to H within 2.45, 2.2 and 2.25, and H to O within 1.3.", "film's_making": "The film is modelled by 7 cubic, periodic and stoichiometric cells of 162 atoms, with no surface and no hydrogen of their own. A learned potential cooled each from a melt, at 10 K/ps from 1,900 to 700 K, at no pressure. 1 more of this film's cells was dropped for beginning to crystallise. r²SCAN relaxed the cells to zero pressure, though a cube keeps a shear stress of about 1 GPa, and aged them: it put a vacancy (neutral, and +2) or a proton at each O, or a hydride beside each metal atom, relaxed, undid that and relaxed again, and kept any form that was over 0.04 eV lower with no O–O or metal–metal bond. A wider search can still find lower ones. A sputtered or ALD film isn't made so, and its structure may differ.", "known_errors": "An initial-state shift can have the wrong sign beside a defect: in our first 450 or so defects, r²SCAN's hole added 0.4 to 1.0 eV at a hydroxyl, and took 0.3 to 1.0 eV from a metal with trapped electrons, 0.2 ± 0.1 from a hydride's metal and 0.1 ± 0.2 from an O beside a vacancy. Beside a charged defect that was alone, with no free carriers, the shifts would be roughly 0.2 eV higher for each positive charge and lower for each negative one, which can be 100% of them, and that isn't added. The few drawn atoms leave the zero of the shifts with a hole unsure by about 0.04 eV, or 8% of a shift of 0.5 eV. In five defects' cells, a cutoff of 600 eV or four k-points moved r²SCAN's shifts by at most 0.01 eV, or 2% of their mean size. Between gases, such shifts were within about 5% of those of PySCF with all electrons, though each metal had only two or three gases. No larger cell was tried, and no second code has repeated a film.", "lab_check": "Against hydroxyls' measured O 1s shifts in eight crystalline hydroxides and oxyhydroxides, r²SCAN's were 14% (0.16 eV) off on average, mostly too small, which passes our bar of 25%. LAK's and HSE06's were 12% off. In amorphous InGaZnO₄, ZnGa₂O₄ and ZnAl₂O₄, seven separations of O 1s from a metal's line, less the same in that metal's own oxide, were 92% (0.23 eV) off in r²SCAN, which misses that bar, though the sources themselves scatter by 0.1 to 0.3 eV. The shifts of metal–metal bonds in GaSe and InSe had the right sign and were 33% too small, but are too few for a test. No shift at a vacancy or a hydride was checked.", "series": "XPS shifts: added H atoms in amorphous In–Ga–Zn oxide (In:Ga:Zn = 5:1:6)", "cell": {"name": "cell 3, site 79", "atoms_with_no_defect": "In30 Ga6 Zn36 O90", "side_Å": 12.78, "film's_density_g/cm³": 6.14}, "charge": "+1", "hydrogen_is": "a hydroxyl", "atoms_within_4_Å_of_the_defect_or_described_below,_by_their_numbers_in_this_cell,_xyz_in_Å": "H 162: 0.00 0.00 0.00; O 146: -0.88 0.25 -0.39; O 72: 1.58 -0.58 0.37; Zn 53: -0.40 1.95 -1.52; In 8: -1.51 -2.01 -0.50; O 79: -1.41 -1.49 1.58; In 14: -2.29 0.45 1.39; O 117: 0.34 -2.72 -1.18; In 9: 2.87 -0.16 -1.22; O 156: 0.21 3.16 -0.19; Ga 35: 2.50 -0.14 1.96; Zn 65: -0.28 -1.07 3.20; In 6: 2.00 -2.77 0.64; O 118: 1.24 0.14 3.26; O 109: 2.84 2.01 -1.06; O 83: -1.46 0.66 3.28; O 160: 2.02 -0.55 -3.03; O 134: -2.30 -1.50 -2.47; O 107: -2.16 1.93 -2.38; Zn 71: 0.03 1.91 3.30; In 18: 2.10 3.20 0.73; O 137: -3.09 2.30 0.85; Zn 70: 1.29 -2.32 -2.92", "atoms": [{"line": "O 1s of atom 146", "is": "a hydroxyl's O", "neighbours_(and_how_many_O_each_metal_has)": "Zn at 2.10 Å (4 O), In at 2.28 Å (5 O), In at 2.36 Å (6 O); H at 0.998 Å", "from_the_defect_Å": 1.0, "in_the_perfect_film": "Zn at 1.96 Å (4 O), In at 2.02 Å (4 O), In at 2.12 Å (5 O)", "moved_from_there_Å": 0.4, "initial-state_shift_in_r²SCAN_eV": 0.69, "of_which_the_change_from_the_perfect_film_eV": 1.06, "shift_with_the_hole_eV": {"r²SCAN": 1.15, "LAK": 1.29, "HSE06": 1.2}}, {"line": "In 3d of atom 8", "is": "the most changed metal within 4 Å", "neighbours": "O at 2.10, 2.15, 2.19, 2.30, 2.36 and 2.38 Å; nearest metal Zn at 3.07 Å", "from_the_defect_Å": 2.57, "in_the_perfect_film": "O at 1.98, 2.02, 2.12 and 2.22 Å; nearest metal In at 3.15 Å", "moved_from_there_Å": 1.29, "initial-state_shift_in_r²SCAN_eV": 0.49, "of_which_the_change_from_the_perfect_film_eV": 0.41, "shift_with_the_hole_eV": {"r²SCAN": 0.38, "LAK": 0.43, "HSE06": 0.42}}], "other_atoms_within_4_Å": {"columns": "the atom (and its neighbours), its distance from the defect in Å, its initial-state shift in r²SCAN, and the change in that from the perfect film, in eV", "rows": ["O 72 (In2Ga, was In3Ga) 1.73 0.09 -0.35", "Zn 53 (4 O) 2.51 0.00 0.18", "O 79 (In2Zn2) 2.60 -0.02 -0.08", "In 14 (5 O) 2.72 -0.14 0.28", "O 117 (In3Zn, was In2Zn) 2.98 0.15 0.42", "In 9 (5 O) 3.13 0.08 0.08", "O 156 (InZn2) 3.18 -0.27 0.14", "Ga 35 (4 O) 3.18 -0.40 -0.24", "Zn 65 (5 O, was 4 O) 3.39 0.27 0.04", "In 6 (6 O, was 5 O) 3.48 0.22 0.07", "O 118 (GaZn3) 3.49 0.07 -0.08", "O 109 (In3Zn) 3.64 0.30 -0.03", "O 83 (In2Zn2) 3.65 -0.04 0.08", "O 160 (InZn2) 3.68 -0.01 0.04", "O 134 (InZn3, was Zn3) 3.70 0.73 0.55", "O 107 (Zn4) 3.75 0.18 0.15", "Zn 71 (5 O) 3.81 -0.02 -0.01", "In 18 (6 O, was 5 O) 3.89 0.06 0.00", "O 137 (InZn3) 3.94 -0.08 0.10", "Zn 70 (4 O) 3.95 0.30 0.22"]}, "initial-state_shifts_in_r²SCAN_of_the_cell's_89_O_other_than_a_hydroxyl's": {"mean_change_from_the_perfect_film_of_the_11_within_4_Å_eV": 0.08, "greatest_eV": {"here": 0.98, "at_the_same_sites_in_the_perfect_film": 0.88}, "number_over_+0.8_eV": {"here": 2, "at_the_same_sites_in_the_perfect_film": 2}}, "rough_addition_to_the_shifts_beside_the_defect_if_it_were_alone,_with_no_background_or_free_carriers,_as_a_point_charge_in_the_film's_calculated_static_permittivity_eV": 0.19, "mean_seconds_for_one_hole_on_16_vCPUs,_with_the_last_two_starting_from_r²SCAN's_orbitals": {"the start in PBEsol": 232, "r²SCAN": 316, "LAK": 415, "HSE06": 2688}, "run_times": ["r²SCAN ground state, with core levels and field gradients, in VASP, 2 runs (162 to 163 atoms): 586 to 588 s each on 16 vCPUs (AMD EPYC, Intel Xeon).", "single points with a core hole in r²SCAN, then LAK, then HSE06, in VASP, 2 runs (163 atoms): 3,412 to 3,893 s each on 16 vCPUs (AMD EPYC).", "LAK ground state, with core levels and field gradients, in VASP (163 atoms): 870 s on 16 vCPUs (Intel Xeon).", "HSE06 ground state, with core levels and field gradients, in VASP (163 atoms): 4,119 s on 16 vCPUs (AMD EPYC)."]}